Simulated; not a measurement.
{"formula": "Cu3V2F12·12H2O", "space_group": "P-1", "property": "magnetic ground state among collinear orders", "method": {"name": "r²SCAN+U (U = 1 eV on V)", "program": "dft", "known_error": "On oxides and halides with a U in our tests, it told rightly whether a magnet has a net moment or is an antiferromagnet in 158 of 184, missed measured ordered moments by 0.3 μB on average, and gave an order to 10 of 11 that really have none. Its competing phases and elements may have used one too. Put on one zero, their energies agreed within 0.13 meV per atom in nine of ten, but about one magnetic run in fifty ended in another state."}, "notes": ["The moments are spins alone, and a site's is that within a sphere whose radius is about 0.4 of its atom's shortest bond.", "A label such as Cu1 counts that element's sites, in the structure's order."], "caution": "Some of these results are doubtful; see the notes after them.", "values": {"magnetic_order": "ferrimagnetic", "kind_of_order_is_decided_in_this_method": false, "net_moment_μB_per_formula_unit": 1.0, "magnetisation_T": 0.026, "site_moments_μB": {"Cu1": -0.74, "Cu2": -0.75, "Cu3": -0.75, "V1": 1.51, "V2": 1.53, "O2": -0.03}, "list_of_orders": [{"order": "the ground state's order (spins opposed in all of the Cu1–V1 pairs at 3.73 Å, all of the Cu2–V1 pairs at 3.77 Å and all of the Cu3–V1 pairs at 4.03 Å)", "energy_meV_per_magnetic_atom": -1.0}, {"order": "spins opposed in all of the Cu1–V1 pairs at 3.73 Å, all of the Cu2–V1 pairs at 3.77 Å and none of the Cu3–V1 pairs at 4.03 Å", "energy_meV_per_magnetic_atom": -0.8}, {"order": "spins opposed in all of the Cu1–V1 pairs at 3.73 Å, all of the Cu2–V1 pairs at 3.77 Å and half of the Cu3–V1 pairs at 4.03 Å", "energy_meV_per_magnetic_atom": -0.8}, {"order": "parallel spins", "energy_meV_per_magnetic_atom": 0}]}, "structure": {"cell": {"a": 7.455, "b": 7.535, "c": 8.069, "alpha": 88.41, "beta": 90, "gamma": 86.58}, "sites": [["Cu", "1a", 0, 0, 0], ["Cu", "1e", 0.5, 0.5, 0], ["Cu", "1f", 0.5, 0, 0.5], ["V", "1d", 0.5, 0, 0], ["V", "1g", 0, 0.5, 0.5], ["O", "2i", 0.0105, 0.7586, 0.9083], ["O", "2i", 0.096, 0.923, 0.2155], ["O", "2i", 0.2546, 0.0194, 0.5805], ["O", "2i", 0.262, 0.466, 0.8989], ["O", "2i", 0.4037, 0.4252, 0.216], ["O", "2i", 0.4669, 0.7492, 0.4508], ["H", "2i", -0.0047, 0.7593, 0.787], ["H", "2i", 0.1027, 0.794, 0.2401], ["H", "2i", 0.1118, 0.674, 0.9336], ["H", "2i", 0.1706, 0.1043, 0.5207], ["H", "2i", 0.2181, 0.9646, 0.2273], ["H", "2i", 0.221, 0.3484, 0.9265], ["H", "2i", 0.2514, 0.0493, 0.6986], ["H", "2i", 0.2658, 0.4741, 0.7756], ["H", "2i", 0.2864, 0.4841, 0.2416], ["H", "2i", 0.3781, 0.6838, 0.5123], ["H", "2i", 0.392, 0.2953, 0.223], ["H", "2i", 0.4266, 0.333, 0.5569], ["F", "2i", 0.0477, 0.2654, 0.4188], ["F", "2i", 0.0848, 0.5892, 0.2896], ["F", "2i", 0.2542, 0.4947, 0.5835], ["F", "2i", 0.2786, 0.0953, 0.8948], ["F", "2i", 0.3958, 0.7787, 0.0301], ["F", "2i", 0.4011, 0.0776, 0.2217]], "relaxed_in": "r²SCAN+U (U = 1 eV on V)", "starting_structure": "a measured one from the Crystallography Open Database"}, "ground_state": {"method": "r²SCAN+U", "program": "dft", "energy_above_hull_meV_per_atom": 0}, "notes_on_the_results": {"notes": ["By their coarse meshes of k-points, the list's energies can be several meV off.", "The magnetic order is undecided, since the lowest states are too close to rank with confidence. One of them has a net moment of 3.0 μB per formula unit, and the values are for another. Spins are opposed in all of the Cu1–V1 pairs at 3.73 Å and in all of the Cu2–V1 pairs at 3.77 Å.", "This is the lowest state found from 40 collinear starts. The list's distances and energies, per Cu or V atom, are from rougher runs with fewer k-points, on the structure relaxed from parallel spins. With the full k-points, and relaxed only where that promised a gain, this state lies 1.0 meV per Cu or V atom below parallel spins. Relaxing this order promised next to no gain, so its structure is the one to which the parallel start relaxed. The list leaves out further states, from −0.8 up.", "The electrons with a U may settle in several states, and this is the lowest that a search found in this cell.", "The crystal has moments on Cu, which has no U, and in our tests on such compounds the gap in r²SCAN+U was typically a third of HSE06's."]}}